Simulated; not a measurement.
{"formula": "TiRh2Zn", "space_group": "P4/mmm", "property": "orbital make-up of the electronic states", "method": {"name": "r²SCAN, with Löwdin's projections of the states", "program": "our DFT code", "known_error": "In our tests on 61 crystals, our DFT code and VASP agreed within 0.05 eV on a centre and 1 point on a share nine times in ten, but another choice of orbitals often changes a share by 10 to 60% of itself, and typically moves a centre by 0.1 eV, or by 0.3 for an early metal's d and 0.7 for a metal's p."}, "notes": ["Our DFT code projects the states on free atoms' orbitals, made orthogonal by Löwdin's method, and our own script averages over energy, so counts and shares are approximate.", "A shell's centre is the mean energy of the middle 80% of its filled states, over all its element's atoms, and its marks are the means around their 10% and 90% points. Its count includes its share of the bonds, so a formally empty shell has one too.", "In our tests against measurement (in arXiv:1505.05245 and arXiv:2007.11150), r²SCAN put the d states of Zn and Cd 1.6 to 3.2 eV too high.", "Energies are from the Fermi level, and states are counted down to −12 eV, or −17 for Ti 3d and Zn 3d. A shell may have gaps between its marks, so its centre is a mean and needn't be a level. Weight in a distant band can pull a mark far out, and the centre too.", "Densities of states are of both spins, and are converged to about 5%, except beside narrow peaks and in dips. Those at the Fermi level are averaged over about 0.1 eV, so beside a steep edge they take in its tail.", "The rest of the states lies in shells that aren't named, such as most elements' outer s, or in no orbital, as between the atoms. Most metals' empty p shells aren't projected on, so their neighbours' counts and shares take in part of that weight."], "values": {"filled_shells": {"Ti 3d": {"electrons_per_atom": 2.8, "centre_eV": -3.05, "lower_mark_eV": -5.2, "upper_mark_eV": -0.8}, "Rh 4d": {"electrons_per_atom": 8.5, "centre_eV": -3.12, "lower_mark_eV": -5.1, "upper_mark_eV": -1.4}, "Zn 3d": {"electrons_per_atom": 9.9, "centre_eV": -7.37, "lower_mark_eV": -7.6, "upper_mark_eV": -6.5}}, "states_at_the_fermi_level_per_eV_per_atom": 0.12, "mean_states_per_eV_per_atom_in_ranges_from_the_fermi_level": {"−1.5 to 0 eV": 0.54, "−0.3 to 0 eV": 0.11, "0 to 0.3 eV": 0.17, "0 to 1.5 eV": 1.18}, "shares_at_the_fermi_level_percent": {"Ti 3d": 38, "Rh 4d": 30, "Zn 3d": 1, "the rest": 31}, "states_at_the_fermi_level_per_eV_per_atom_of_its_element": {"Ti 3d": 0.19, "Rh 4d": 0.074, "Zn 3d": 0.004}}, "structure": {"cell": {"a": 4.14, "c": 3.22}, "sites": [["Ti", "1a", 0, 0, 0], ["Rh", "2e", 0, 0.5, 0.5], ["Zn", "1c", 0.5, 0.5, 0]], "relaxed_in": "r²SCAN", "starting_structure": "a calculated one from the Open Quantum Materials Database"}, "ground_state": {"method": "r²SCAN", "program": "our DFT code", "energy_above_hull_meV_per_atom": 51, "magnetic_order": "none"}, "notes_on_the_results": {"notes": ["Within 1.5 eV of the Fermi level the density of states, per eV and atom and averaged over about 0.1 eV, is highest (2.44) at +1.00 eV. Within 1.5 eV of the Fermi level it is lowest (0.10) at −0.10 eV.", "The remaining notes are on the crystal's structure and ground state.", "The crystal lies 51 meV per atom above another structure of this formula, one from the Materials Project in space group Fm-3m."]}, "run_times": {"this_property": ["Our DFT code, r²SCAN single point with density of states (4 atoms, 891 k-points, 5,120-point k-mesh for the density of states): 36 s on 4 vCPUs (Intel Xeon)."]}}